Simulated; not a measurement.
{"formula": "FrHgCmSe3", "space_group": "Cmcm", "property": "band gap", "method": {"name": "HSE06, without phonons or spin–orbit coupling, but for the values that name the coupling", "program": "dft", "known_error": "We have no test on such magnets, and in our tests on four magnetic dioxides of actinides HSE06 missed the measured gap by 0.3 eV on average."}, "notes": ["Whether the gap is direct is judged in the zone of the magnetic cell, which is twice as large as the crystal's primitive cell and folds its bands.", "That is with the moments along c, and is only an estimate, since a magnet's band edges may be other states in the two methods.", "The remaining notes are on the crystal's structure and ground state.", "Nearly all the compounds of Cm and Fr from which the hull is built are copies of like elements' compounds, so a missing competing phase is likelier than usual.", "r²SCAN+rVV10 can choose the wrong magnetic order, or give one to a crystal that really has none."], "caution": "The crystal's structure or ground state is in some doubt; see the notes after the results.", "values": {"band_gap_eV": 2.22, "gap_type": "direct", "least_direct_gap_eV": 2.22, "band_gap_with_spin_orbit_eV": 2.05}, "structure": {"cell": {"a": 4.309, "b": 16.11, "c": 11.194}, "sites": [["Fr", "4c", 0, 0.2575, 0.25], ["Hg", "4c", 0, 0.548, 0.25], ["Cm", "4a", 0, 0, 0], ["Se", "4c", 0, 0.9418, 0.25], ["Se", "8f", 0, 0.3781, 0.5434]], "relaxed_in": "r²SCAN+rVV10", "starting_structure": "a guess, made by putting other elements into another crystal's structure, with its cell estimated from like compounds, by learned potentials and a fit to DFT's volumes"}, "ground_state": {"method": "r²SCAN+rVV10", "program": "dft", "energy_above_hull_meV_per_atom": 0, "band_gap_eV": 1.71, "band_gap_with_spin_orbit_eV": 1.54, "magnetic_order": "antiferromagnetic"}, "notes_on_the_results": {"notes": ["The gap with spin–orbit coupling is HSE06's, less the 0.17 eV that the coupling takes from the gap in r²SCAN+rVV10 on this structure.", "The remaining notes are on the crystal's structure and ground state.", "The ground state's band edges weren't searched for again with spin–orbit coupling, so its gap with that may be too wide."]}, "run_times": {"this_property": ["HSE06 single point (24 atoms, 6 k-points, spin-polarised): 5.6 min on 32 vCPUs (Intel Xeon)."]}}